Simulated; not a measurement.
{"fragment": "CoF", "formula": "CoF", "face": "CoSi₂(111)", "about": "Part of a network of reactions for the thermal atomic layer deposition of CoSi2 on itself. The slab was cut from the crystal at rev-vdW-DF2's lattice (a = 5.349 Å), and is 10.7 Å thick, with its lowest 50% of atoms held and Si outermost. In rev-vdW-DF2 it had the lowest surface energy of 18 endings of 9 low-index faces that aren't polar, each in its smallest cell, at chemical potentials midway between those of the film's equilibria with its two neighbouring solids. In rev-vdW-DF2's tests of this slab with Cl, CO and an adatom, a finer k-mesh than the energies' moved an energy of adsorption by up to 0.02 eV (1.6%), a wider cell (where the site was the same) by 0.01 eV (1.2%), and more held layers by 0.09 eV (7.5%), where the percentages are of those energies' mean size.", "method": "Plane-wave PAW DFT. rev-vdW-DF2 made the structures and vibrations, from starts that learned potentials proposed, and r²SCAN+rVV10, optB88-vdW and RPBE are single points on those structures. optB88-vdW is close kin to rev-vdW-DF2, so their agreement shows little, and RPBE has no dispersion, so it binds large fragments too weakly. A star marks what is adsorbed. Each fragment is alone in its cell on a clean face, where a film that grows is crowded and rough. Energies are electronic, with no zero-point energy unless they say so. The slab is Co36Si72, with its lowest 54 atoms held, in a cell of 1.12 nm² by 27.5 Å, with a dipole correction. Its k-mesh is 2×2 shifted for structures and 3×3 shifted for energies, which are extrapolated from a Gaussian smearing of 0.2 eV. Each energy had a search for lower electronic states. rev-vdW-DF2's also tested for a magnet, and the other methods have spin only where it found one. Free molecules and solids were relaxed in rev-vdW-DF2 too, in cells and meshes of their own, and each method has one cutoff for them and the slab. Atoms count as bonded within 1.22 times the sum of their covalent radii plus 0.1 Å, and hollows of different stacking aren't told apart. Wavenumbers are with the slab held still, so by the reduced mass the stretch of a bond to one of its atoms is too low, by up to about half where that atom is much the lighter.", "search": "The learned potential PET-MAD relaxed 40 starts, which were made by docking it at random sites. It then tried 16 changes to the lowest. Another learned potential relaxed 48 more starts. DFT relaxed 3 of the proposed structures.", "known_errors": ["Against 9 binding energies of H, O and small molecules on Ru, Rh and Ir, derived from measurements, the mean absolute error was 0.33 eV (29% of the mean size) in rev-vdW-DF2, 0.49 (43%) in r²SCAN+rVV10, 0.33 (29%) in optB88-vdW and 0.29 (25%) in RPBE. In rev-vdW-DF2, all of them were too strong. RPBE's error is mostly that of NH₃ and two alkanes, which it binds too weakly or not at all. In rev-vdW-DF2, 7 differences between them of over 0.2 eV (0.61 on average) were 25% off, and 100% had the right sign. So rev-vdW-DF2 missed our pass mark (0.2 eV and 25%, with differences under 50% off and 85% right in sign). Trends between faces are barely tested. No measured case had a halogen, a precursor or a large ligand, or was on Mo or a compound.", "In all 26 whole reactions that were checked against tabulated enthalpies (of metal halides, carbonyls and RuO₄), all four methods put the way from the gaseous precursor to the film too far uphill, by a mean 1.6 to 1.9 eV a molecule (47% to 57% of the mean size). Their spread doesn't show this error, and how it's shared among the steps is unknown.", "A random 75 early fragments were searched again, about three times as hard and from another seed. In rev-vdW-DF2 that found a state over 0.1 eV lower (3% of a mean formation energy) in 6 of them, by at most 0.8 eV. The larger ones among them had had about 50 to 65 starts on PET-MAD, where later ones have 112."], "first_starts_that_became_something_else_on_PET-MAD": {"Co* + F*": 8}, "formation_energy_eV": {"reaction": "Co(solid) + HF(g) → CoF* + 0.5 H2(g)", "rev-vdW-DF2": -0.44, "r²SCAN+rVV10": -0.62, "optB88-vdW": -0.48, "RPBE": -0.48, "range": "0.18 eV, 36% of their mean size (0.18 eV without RPBE)", "signs": "agree"}, "in_rev-vdW-DF2": {"bonded": "Co to 3 Co and 4 Si", "bonds_to_the_slab_Å": {"Co1–Si(s)": [2.36, 2.36, 2.36, 2.39], "Co1–Co(s)": [2.63, 2.63, 2.63]}, "own_bonds_Å": {"Co1–F2": 1.77}, "bader_charge_e": -0.26, "bader_charges_e": {"Co1": 0.34, "F2": -0.6}, "work_function_eV": {"clean": 5.15, "with_it": 5.72}, "d_band_centre_of_the_bonded_atoms_when_clean_eV": -1.26, "moment_of_the_cell_μB": 1.9, "largest_move_of_a_slab_atom_Å": 0.11, "wavenumbers_cm-1": "75 75 157 175 176 605", "structure_Å": "Co1 0.00 0.00 0.85; F2 0.00 0.00 2.62; Si(s) 0.00 0.00 -1.54; Co(s) 1.86 -1.08 -0.67; Co(s) 0.00 2.15 -0.66; Co(s) -1.86 -1.08 -0.66; Si(s) 0.00 -2.24 0.10; Si(s) -1.93 1.12 0.10; Si(s) 1.93 1.12 0.10"}, "doubts": ["Some of these results are doubtful; see the notes after them."], "notes_on_the_results": {"doubts": ["In DFT 2 of its 3 starts didn't stay whole, and the lowest of those became Co* + F*, so this minimum may be a high and short-lived one, whose energy is no guide to how strongly the face binds it."]}, "run_times": ["a search for a fragment's poses with the learned potential PET-MAD (110 atoms): 257 s on 16 vCPUs (AMD EPYC).", "relaxations with a learned potential, and not DFT (110 atoms): 5 s on one shared H100.", "rev-vdW-DF2 relaxation of a slab, 4 runs (108 to 110 atoms): 32 to 1,174 s each on 16 vCPUs (AMD EPYC, Intel Xeon).", "rev-vdW-DF2 single point on a slab, with a search for lower electronic states, 2 runs (108 atoms): 19 to 245 s each on 16 vCPUs (AMD EPYC).", "r²SCAN+rVV10 single point on a slab, with a search for lower electronic states (108 atoms): 115 s on 16 vCPUs (AMD EPYC).", "optB88-vdW single point on a slab, with a search for lower electronic states (108 atoms): 45 s on 16 vCPUs (AMD EPYC).", "RPBE single point on a slab, with a search for lower electronic states (108 atoms): 34 s on 16 vCPUs (AMD EPYC).", "rev-vdW-DF2 single point on a slab, with a search for lower electronic states (110 atoms): 270 s on 32 vCPUs (Intel Xeon).", "rev-vdW-DF2 force constants of an adsorbate by finite differences in the DFT code (110 atoms): 369 s on 16 vCPUs (AMD EPYC).", "r²SCAN+rVV10 single point on a slab, with a search for lower electronic states (110 atoms): 173 s on 32 vCPUs (AMD EPYC).", "optB88-vdW single point on a slab, with a search for lower electronic states (110 atoms): 172 s on 32 vCPUs (AMD EPYC).", "RPBE single point on a slab, with a search for lower electronic states (110 atoms): 343 s on 32 vCPUs (Intel Xeon)."]}